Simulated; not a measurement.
{"formula": "Mg30MnFeO32", "space_group": "Pmmm", "property": "electric field gradients and quadrupole couplings", "method": {"name": "r²SCAN+U (U = 1.7 eV on Mn and 2.5 eV on Fe)", "program": "dft", "known_error": "In our tests on 74 crystals, none a known magnet or with a U, 83 quadrupole couplings lay typically 10% from the measured ones, but small ones can be far off, and in four salts with nearly degenerate d orbitals Fe's Mössbauer splittings were mostly 1.6 to 3 times too large."}, "notes": ["The gradients are for atoms at rest. Vzz is the tensor's principal value of largest size. A coupling is the size of eQVzz/h, for the isotope's tabulated quadrupole moment Q (Stone, IAEA, INDC(NDS)-0833, 2021). A site's number counts its element's sites in the structure's order.", "The gradients are those of the magnetic state, whose order, uneven filling of the orbitals or slight distortion can give a site a gradient or an asymmetry that the structure's symmetry forbids. Where it makes a site's atoms differ, the largest is given. An NQR line leaves out the hyperfine field of that order, which would split it.", "The remaining notes are on the crystal's structure and ground state.", "In our tests on oxides, the gap in r²SCAN with a U missed measured ones by 0.5 eV on average, and was about as often too wide as too narrow.", "r²SCAN+U can choose the wrong magnetic order, or give one to a crystal that really has none.", "With a U, an order of the d orbitals can distort a crystal far more than it really does."], "caution": "Some of these results are doubtful; see the notes after them.", "values": {"sites": {"Mg1": {"Vzz_1e21_V_per_m2": -0.107, "asymmetry": 0.54, "isotope": "25Mg", "quadrupole_coupling_size_MHz": 0.513, "highest_NQR_line_MHz": 0.146}, "Mg2": {"Vzz_1e21_V_per_m2": -0.68, "asymmetry": 0.25, "isotope": "25Mg", "quadrupole_coupling_size_MHz": 3.28, "highest_NQR_line_MHz": 0.973}, "Mg3": {"Vzz_1e21_V_per_m2": 0.71, "asymmetry": 0.05, "isotope": "25Mg", "quadrupole_coupling_size_MHz": 3.41, "highest_NQR_line_MHz": 1.02}, "Mg4": {"Vzz_1e21_V_per_m2": -0.7, "asymmetry": 0.0, "isotope": "25Mg", "quadrupole_coupling_size_MHz": 3.39, "highest_NQR_line_MHz": 1.02}, "Mg5": {"Vzz_1e21_V_per_m2": 0.097, "asymmetry": 0.99, "isotope": "25Mg", "quadrupole_coupling_size_MHz": 0.465, "highest_NQR_line_MHz": 0.123}, "Mg6": {"Vzz_1e21_V_per_m2": -0.85, "asymmetry": 0.33, "isotope": "25Mg", "quadrupole_coupling_size_MHz": 4.08, "highest_NQR_line_MHz": 1.2}, "Mg7": {"Vzz_1e21_V_per_m2": 0.107, "asymmetry": 0.39, "isotope": "25Mg", "quadrupole_coupling_size_MHz": 0.515, "highest_NQR_line_MHz": 0.15}, "Mg8": {"Vzz_1e21_V_per_m2": 0.156, "asymmetry": 0.42, "isotope": "25Mg", "quadrupole_coupling_size_MHz": 0.75, "highest_NQR_line_MHz": 0.218}, "Mg9": {"Vzz_1e21_V_per_m2": -0.129, "asymmetry": 0.3, "isotope": "25Mg", "quadrupole_coupling_size_MHz": 0.621, "highest_NQR_line_MHz": 0.183}, "Mg10": {"Vzz_1e21_V_per_m2": 0.101, "asymmetry": 0.84, "isotope": "25Mg", "quadrupole_coupling_size_MHz": 0.488, "highest_NQR_line_MHz": 0.133}, "Mg11": {"Vzz_1e21_V_per_m2": -0.128, "asymmetry": 0.83, "isotope": "25Mg", "quadrupole_coupling_size_MHz": 0.616, "highest_NQR_line_MHz": 0.168}, "Mg12": {"Vzz_1e21_V_per_m2": 0.22, "asymmetry": 0.23, "isotope": "25Mg", "quadrupole_coupling_size_MHz": 1.05, "highest_NQR_line_MHz": 0.311}, "Mn": {"Vzz_1e21_V_per_m2": -0.62, "asymmetry": 0.47, "Vzz_axis": "along a (towards a neighbouring O)", "isotope": "55Mn", "quadrupole_coupling_size_MHz": 4.96, "highest_NQR_line_MHz": 1.43}, "Fe": {"Vzz_1e21_V_per_m2": 18.1, "asymmetry": 0.03}, "O1": {"Vzz_1e21_V_per_m2": 0.22, "asymmetry": 0.91, "isotope": "17O", "quadrupole_coupling_size_MHz": 0.134, "highest_NQR_line_MHz": 0.036}, "O2": {"Vzz_1e21_V_per_m2": 0.34, "asymmetry": 0.57, "isotope": "17O", "quadrupole_coupling_size_MHz": 0.209, "highest_NQR_line_MHz": 0.06}, "O3": {"Vzz_1e21_V_per_m2": 0.182, "asymmetry": 0.96, "isotope": "17O", "quadrupole_coupling_size_MHz": 0.112, "highest_NQR_line_MHz": 0.03}, "O4": {"Vzz_1e21_V_per_m2": 1.2, "asymmetry": 0.17, "isotope": "17O", "quadrupole_coupling_size_MHz": 0.743, "highest_NQR_line_MHz": 0.222}, "O5": {"Vzz_1e21_V_per_m2": 0.169, "asymmetry": 0.96, "isotope": "17O", "quadrupole_coupling_size_MHz": 0.105, "highest_NQR_line_MHz": 0.028}, "O6": {"Vzz_1e21_V_per_m2": 0.95, "asymmetry": 0.61, "isotope": "17O", "quadrupole_coupling_size_MHz": 0.59, "highest_NQR_line_MHz": 0.166}, "O7": {"Vzz_1e21_V_per_m2": 0.126, "asymmetry": 0.89, "isotope": "17O", "quadrupole_coupling_size_MHz": 0.078, "highest_NQR_line_MHz": 0.021}, "O8": {"Vzz_1e21_V_per_m2": 0.44, "asymmetry": 0.07, "isotope": "17O", "quadrupole_coupling_size_MHz": 0.27, "highest_NQR_line_MHz": 0.081}, "O9": {"Vzz_1e21_V_per_m2": -0.195, "asymmetry": 0.25, "isotope": "17O", "quadrupole_coupling_size_MHz": 0.121, "highest_NQR_line_MHz": 0.036}, "O10": {"Vzz_1e21_V_per_m2": 0.93, "asymmetry": 0.83, "isotope": "17O", "quadrupole_coupling_size_MHz": 0.579, "highest_NQR_line_MHz": 0.157}, "O11": {"Vzz_1e21_V_per_m2": 0.38, "asymmetry": 0.21, "isotope": "17O", "quadrupole_coupling_size_MHz": 0.238, "highest_NQR_line_MHz": 0.071}, "O12": {"Vzz_1e21_V_per_m2": 0.147, "asymmetry": 0.21, "isotope": "17O", "quadrupole_coupling_size_MHz": 0.091, "highest_NQR_line_MHz": 0.027}, "O13": {"Vzz_1e21_V_per_m2": -0.103, "asymmetry": 0.35, "isotope": "17O", "quadrupole_coupling_size_MHz": 0.064, "highest_NQR_line_MHz": 0.019}}}, "structure": {"cell": {"a": 8.421, "b": 8.446, "c": 8.446}, "sites": [["Mg", "1a", 0, 0, 0], ["Mg", "1b", 0.5, 0, 0], ["Mg", "1c", 0, 0, 0.5], ["Mg", "1e", 0, 0.5, 0], ["Mg", "1f", 0.5, 0.5, 0], ["Mg", "1h", 0.5, 0.5, 0.5], ["Mg", "4u", 0, 0.2502, 0.2501], ["Mg", "4v", 0.5, 0.251, 0.249], ["Mg", "4w", 0.2488, 0, 0.2488], ["Mg", "4x", 0.2499, 0.5, 0.2486], ["Mg", "4y", 0.2497, 0.2499, 0], ["Mg", "4z", 0.249, 0.2496, 0.5], ["Mn", "1d", 0.5, 0, 0.5], ["Fe", "1g", 0, 0.5, 0.5], ["O", "2i", 0.2495, 0, 0], ["O", "2j", 0.2445, 0, 0.5], ["O", "2k", 0.2508, 0.5, 0], ["O", "2l", 0.2493, 0.5, 0.5], ["O", "2m", 0, 0.2494, 0], ["O", "2n", 0, 0.244, 0.5], ["O", "2o", 0.5, 0.2509, 0], ["O", "2p", 0.5, 0.2571, 0.5], ["O", "2q", 0, 0, 0.2483], ["O", "2r", 0, 0.5, 0.2431], ["O", "2s", 0.5, 0, 0.2434], ["O", "2t", 0.5, 0.5, 0.2496], ["O", "8A", 0.2502, 0.2501, 0.2505]], "relaxed_in": "r²SCAN+U (U = 1.7 eV on Mn and 2.5 eV on Fe)", "starting_structure": "a calculated one from the Materials Project"}, "ground_state": {"method": "r²SCAN+U", "program": "dft", "energy_above_hull_meV_per_atom": 7, "magnetic_order": "ferrimagnetic", "kind_of_order_is_decided_in_this_method": false}, "notes_on_the_results": {"notes": ["By Löwdin's projections, Mn's d orbitals hold 5.31 electrons, and dxy + dx²−y² − (dxz + dyz)/2 − dz² is 0.00, with z along the axis of Vzz. These counts move charge from anions to cations, so they compare only between sites with like neighbours, and to about 0.03 electron. A positive imbalance makes Vzz more positive, but uneven p orbitals, which aren't counted, often outweigh it.", "Where the asymmetry is near 1, Vzz's sign and axis say little.", "The remaining notes are on the crystal's structure and ground state.", "The crystal's structure is within 0.1 Å of space group P4/mmm.", "The crystal's relaxation began in space group P4/mmm with 64 atoms in the primitive cell, and didn't keep that symmetry.", "The lowest calculated mixture of competing phases rests on the fitted energy of Fe, with which that metal's compounds are usually off by 0.1 eV for each of its atoms, and seldom by over 0.3. Alloys and other metal-rich compounds of Fe are left out in r²SCAN+U, and one of them might lower the mixture.", "The magnetic order is undecided, since the lowest states are too close to rank with confidence.", "The electrons with a U may settle in several states, and this is the lowest that a search found in this cell."]}, "run_times": {"this_property": ["r²SCAN+U single point with electric field gradients (64 atoms, 96 k-points, spin-polarised): 2.1 min on 16 vCPUs (AMD EPYC).", "r²SCAN+U single point (64 atoms, 96 k-points, spin-polarised): 2.2 min on 16 vCPUs (AMD EPYC).", "Together these used 69 vCPU-minutes."]}}